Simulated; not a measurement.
{"subject": "A step of wet etching: the Si–O bond of Si(OH)₂F–OSiH₃, attacked in water by HF₂⁻, with no further water molecules", "context": "The cluster is a free molecule that stands for one site of SiO₂, with no lattice to hold it. The etchant is met in buffered and dilute HF. Clusters and etchants are crossed systematically, so this needn't be a workable etch, and one step's rate isn't a film's etch rate.", "cluster_smiles": "O[Si:1](O)(F)[O:2][SiH3]", "etchant_smiles": "[F-:3].F", "numbered_atoms": "1 is the centre, 2 leaves it, and 3 or an atom like it attacks. Protons on N, O, S and halogens are free to move, so the names are of the starting forms.", "total_charge": -1, "method": {"search": "A learned potential (OrbMol-v2), with a correction for the solvent that we fitted to DFT, searched at random for the complexes, intermediates and saddles, with protons passing directly or by way of the other molecules. It kept only paths on which the named etchant breaks the named bond, though a water may bind the centre too, and which leave the cluster's other bonds whole. So an attack by another of the molecules, on another bond or on a capping group may be faster. Most of that search ran on a quicker network that we taught to copy the potential, which then refined the lowest. All structures are closed shells, so no path by way of radicals, or of the solid's own electrons and holes, was searched.", "structures_and_vibrations": "B3LYP-D4 in PySCF, in a C-PCM continuum of water with SMD's radii (but at least 2 Å for metals), then converged the lowest candidates, followed each saddle downhill to both its ends by relaxations in short steps, and gave the vibrations, by differences of its forces. Its basis is def2-SVP on H to F, and def2-TZVP on heavier atoms without the main groups' f functions, with diffuse functions on N, chalcogens and halogens. Every structure, vibration and energy here is from DFT or beyond. ", "energies": "Final energies are single points by PySCF, in the def2-TZVPD basis with density fitting, in SMD's continuum of water at 25 °C, with SMD18's radii for Br and I and at least 2 Å for each metal. Elements past Kr have def2's scalar-relativistic core potentials, and there is no other relativity, no spin–orbit coupling and no counterpoise correction. The second continuum is C-PCM, with 1.2 times the van der Waals radii (1.32 Å for H, and at least 2.4 Å for metals) and no surface tensions. The values in a vacuum are on the same structures. There most ions with two or more negative charges don't bind their last electrons, which only the basis holds in. CCSD(T) is a composite estimate of its basis limit in a vacuum, with ωB97M-V's solvation energy added: Hartree–Fock in quadruple zeta, MP2's correlation extrapolated from triple and quadruple zeta (both by PySCF), and Psi4's DLPNO-CCSD(T) less its local MP2 in triple zeta, with its normal cut-offs, but for a tight one on pairs and looser ones on triples. The bases are jun-cc-pV(n+d)Z for H, B to F and Al to Cl, cc-pwCVnZ for the d block, and aug-cc-pwCVnZ less its highest diffuse shell for the heavier p block, with core potentials from Cu on. The d block's outer cores and the heavier p block's d shells are correlated, and other cores are frozen. On 14 small reactions of ours, the local approximation was 0.014 eV (0.6% of their mean size) from canonical CCSD(T) on average, and at most 0.04 eV (3%), and bound every complex a little too weakly.", "charges_and_bond_orders": "Charges, Wiberg's bond orders (both in intrinsic atomic orbitals) and frontier levels are ωB97M-V's in SMD. Atoms are numbered by their lines in that point's own structure, and angles are in degrees.", "free_energies": "A free energy adds to each method's energy the zero-point and thermal terms of a rigid rotor and harmonic oscillator, with Grimme's free-rotor entropy for soft modes, at 1 mol/L. Each state is the lowest arrangement that was found for it, with no symmetry number or entropy of conformers, so values are for one bond. Changes of conformer and of hydrogen bonds, the moves of protons away from an intermediate's centre or within the reactants' and products' complexes, and a metal's uptake of water are all taken to be fast.", "barriers_and_rates": "The barrier is the largest rise in free energy along the path, from the separate reactants, their complex, or any intermediate that is reached before that rise's top. B3LYP-D4, with estimated thermal terms, judges which minima off the path are so reached. But where such a minimum seemed deep enough to raise the barrier, and its way in lay within about 30 kJ/mol of that top, ωB97M-V at 25 °C settles it for all methods. Every method's barrier is along the path that is lowest by ωB97M-V, which needn't be its own lowest. Rates are Eyring's, with no tunnelling or recrossing. The continuum is that of pure water at 25 °C at every temperature, which is a rough stand-in for a hot or concentrated bath, and its own entropy is counted in the energy. Bringing molecules together costs a gas's entropy here, so a barrier from the separate reactants probably grows too fast with temperature, by roughly 15 kJ/mol in 100 K, and these rates give no reliable activation energy."}, "known_errors": "These calculations missed their check against measurements, in every method. On 31 measured rates of molecules in water, ωB97M-V's barriers are 13 kJ/mol (17%) off on average, which is over a hundredfold in rate. It orders 49 of 53 clearly different pairs of molecules' rates rightly, but its differences are about as far off as the measured ones are large. Against 19 etch rates of Si, Ge and their compounds, each taken as one site's barrier, it's 27 kJ/mol (30%) off, and orders only 16 of 21 clear pairs rightly, so it doesn't predict selectivities. Its 22 activation energies are 30 kJ/mol (51%) too low on average. No molecule tested an oxidation, fluoride's attack on Si, or any bond of Si or Ge but Si–O, and nothing tested HfO₂, ZrO₂, a low-k film or any III–V compound but AlN. For Si–O bonds, ωB97M-V's barriers are 13 kJ/mol (19%) too high on average for four methylsiloxanes with H₃O⁺ and OH⁻, but 30 (30%) too low against six etch rates of silica. The continuum alone hydrates a small ion too weakly, so with few waters the separate reactants lie too high, by tens of kJ/mol where there are none, and the levels above them are too low. The barrier can still be much higher, with so little water to carry a proton or hydrate the group that leaves. In our own tests, three new searches in place of the one, with an earlier and less thorough way of following them up, moved 102 barriers by 4 kJ/mol (6%) on average, 13 of them by over 10, and by at most 26. Converging and vibrating the structures again in a triple-zeta basis on every atom moved 21 smaller cases' barriers by 1.2 kJ/mol (1.4%) on average, and by at most 4. The forces leave out the grid's response. Adding it, on a finer grid, moved 34 structures' free energies by 0.3 kJ/mol on average (0.4% of a typical barrier), and by at most 3.", "separate_reactants": {"about": "The zero of every level is the cluster alone at 1 mol/L, and the etchant together with its waters at 1 mol/L, each in the continuum.", "cluster": {"centre": "Si2", "centre's_charge": 2.03, "centre's_neighbours": [{"atoms": "Si2–O5", "group": "O(Si), which leaves", "length_ang": 1.601, "bond_order": 0.75, "charge": -1.02, "hydrogen_bonds_accepted": 0}, {"atoms": "Si2–O1", "group": "OH", "length_ang": 1.622, "bond_order": 0.77, "charge": -0.91, "hydrogen_bonds_accepted": 0, "angle_from_the_leaving_atom": 113}, {"atoms": "Si2–O3", "group": "OH", "length_ang": 1.62, "bond_order": 0.77, "charge": -0.91, "hydrogen_bonds_accepted": 0, "angle_from_the_leaving_atom": 109}, {"atoms": "Si2–F4", "group": "F", "length_ang": 1.611, "bond_order": 0.62, "charge": -0.59, "hydrogen_bonds_accepted": 0, "angle_from_the_leaving_atom": 107}], "highest_filled_eV": -11.373, "lowest_empty_eV": 0.613, "imaginary_modes_counted_as_real_per_cm": ["38i"]}, "etchant_with_its_waters": {"molecules": "HF₂⁻", "highest_filled_eV": -11.583}}, "mechanism": "associative: the centre takes a new group, and the bond breaks afterwards", "lowest_path_found": [{"point": "the reactants' complex", "molecules": "Si₂H₅O₃F + HF₂⁻", "free_energy_at_25_C_kJ_per_mol": {"ωB97M-V": -10.7, "PBE0-D3(BJ)": -12.9, "r²SCAN-D4": -19.1, "LC-ωPBE-D3(BJ)": -5.5, "CCSD(T)": -10.0, "ωB97M-V in C-PCM": -11.1}, "energy_without_thermal_terms_by_ωB97M-V_kJ_per_mol": -52.9, "centre": "Si2", "centre's_charge": 2.0, "centre's_neighbours": [{"atoms": "Si2–O5", "group": "O(Si), which leaves", "length_ang": 1.609, "bond_order": 0.74, "charge": -1.02, "hydrogen_bonds_accepted": 0}, {"atoms": "Si2–O1", "group": "OH", "length_ang": 1.618, "bond_order": 0.79, "charge": -0.94, "hydrogen_bonds_accepted": 0, "angle_from_the_leaving_atom": 110}, {"atoms": "Si2–O3", "group": "OH", "length_ang": 1.619, "bond_order": 0.79, "charge": -0.94, "hydrogen_bonds_accepted": 0, "angle_from_the_leaving_atom": 110}, {"atoms": "Si2–F4", "group": "F", "length_ang": 1.616, "bond_order": 0.61, "charge": -0.59, "hydrogen_bonds_accepted": 0, "angle_from_the_leaving_atom": 105}]}, {"point": "saddle 1", "what": "Between the two ends of its descents, Si2–F7 forms.", "unstable_mode_per_cm": "146i", "that_mode_mostly_changes": ["Si2–F7"], "free_energy_at_25_C_kJ_per_mol": {"ωB97M-V": 5.6, "PBE0-D3(BJ)": 13.7, "r²SCAN-D4": 4.2, "LC-ωPBE-D3(BJ)": 15.9, "CCSD(T)": 8.0, "ωB97M-V in C-PCM": 8.6}, "energy_without_thermal_terms_by_ωB97M-V_kJ_per_mol": -44.4, "centre": "Si2", "centre's_charge": 1.98, "centre's_neighbours": [{"atoms": "Si2–O5", "group": "O(Si), which leaves", "length_ang": 1.627, "bond_order": 0.72, "charge": -1.02, "hydrogen_bonds_accepted": 0}, {"atoms": "Si2–O1", "group": "OH", "length_ang": 1.64, "bond_order": 0.75, "charge": -0.92, "hydrogen_bonds_accepted": 0, "angle_from_the_leaving_atom": 117}, {"atoms": "Si2–O3", "group": "OH", "length_ang": 1.64, "bond_order": 0.75, "charge": -0.92, "hydrogen_bonds_accepted": 0, "angle_from_the_leaving_atom": 117}, {"atoms": "Si2–F4", "group": "F", "length_ang": 1.631, "bond_order": 0.57, "charge": -0.62, "hydrogen_bonds_accepted": 0, "angle_from_the_leaving_atom": 101}, {"atoms": "Si2–F7", "group": "F", "length_ang": 2.299, "bond_order": 0.17, "charge": -0.65, "hydrogen_bonds_accepted": 1, "angle_from_the_leaving_atom": 82}]}, {"point": "intermediate 1", "what": "an adduct", "molecules": "Si₂H₅O₃F₂⁻ + HF", "free_energy_at_25_C_kJ_per_mol": {"ωB97M-V": -10.5, "PBE0-D3(BJ)": -2.8, "r²SCAN-D4": -12.0, "LC-ωPBE-D3(BJ)": -1.2, "CCSD(T)": -11.7, "ωB97M-V in C-PCM": -8.0}, "energy_without_thermal_terms_by_ωB97M-V_kJ_per_mol": -66.5, "centre": "Si2", "centre's_charge": 1.96, "centre's_neighbours": [{"atoms": "Si2–O5", "group": "O(Si), which leaves", "length_ang": 1.667, "bond_order": 0.67, "charge": -1.03, "hydrogen_bonds_accepted": 0}, {"atoms": "Si2–O1", "group": "OH", "length_ang": 1.7, "bond_order": 0.63, "charge": -0.84, "hydrogen_bonds_accepted": 1, "angle_from_the_leaving_atom": 118}, {"atoms": "Si2–O3", "group": "OH", "length_ang": 1.672, "bond_order": 0.71, "charge": -0.92, "hydrogen_bonds_accepted": 0, "angle_from_the_leaving_atom": 120}, {"atoms": "Si2–F4", "group": "F", "length_ang": 1.704, "bond_order": 0.49, "charge": -0.66, "hydrogen_bonds_accepted": 0, "angle_from_the_leaving_atom": 91}, {"atoms": "Si2–F7", "group": "F", "length_ang": 1.726, "bond_order": 0.47, "charge": -0.65, "hydrogen_bonds_accepted": 0, "angle_from_the_leaving_atom": 92}]}, {"point": "saddle 2", "what": "Between the two ends of its descents, Si2–O5 breaks and H14 moves from F8 to O5.", "unstable_mode_per_cm": "181i", "that_mode_mostly_changes": ["Si2–O5"], "free_energy_at_25_C_kJ_per_mol": {"ωB97M-V": 23.4, "PBE0-D3(BJ)": 28.1, "r²SCAN-D4": 15.6, "LC-ωPBE-D3(BJ)": 33.2, "CCSD(T)": 25.0, "ωB97M-V in C-PCM": 25.6}, "energy_without_thermal_terms_by_ωB97M-V_kJ_per_mol": -30.6, "centre": "Si2", "centre's_charge": 1.99, "centre's_neighbours": [{"atoms": "Si2–O5", "group": "OH(Si), which leaves", "length_ang": 2.183, "bond_order": 0.25, "charge": -0.91, "hydrogen_bonds_accepted": 0}, {"atoms": "Si2–O1", "group": "OH", "length_ang": 1.626, "bond_order": 0.79, "charge": -0.94, "hydrogen_bonds_accepted": 0, "angle_from_the_leaving_atom": 86}, {"atoms": "Si2–O3", "group": "OH", "length_ang": 1.64, "bond_order": 0.75, "charge": -0.91, "hydrogen_bonds_accepted": 0, "angle_from_the_leaving_atom": 84}, {"atoms": "Si2–F4", "group": "F", "length_ang": 1.624, "bond_order": 0.59, "charge": -0.58, "hydrogen_bonds_accepted": 0, "angle_from_the_leaving_atom": 82}, {"atoms": "Si2–F7", "group": "F", "length_ang": 1.645, "bond_order": 0.56, "charge": -0.62, "hydrogen_bonds_accepted": 0, "angle_from_the_leaving_atom": 176}], "other_changing_bonds": [{"atoms": "O5–H14", "length_ang": 1.086, "bond_order": 0.55}, {"atoms": "F8–H14", "length_ang": 1.296, "bond_order": 0.28}]}, {"point": "the products' complex", "molecules": "SiH₂O₂F₃⁻ + SiH₄O", "free_energy_at_25_C_kJ_per_mol": {"ωB97M-V": -27.4, "PBE0-D3(BJ)": -17.4, "r²SCAN-D4": -29.3, "LC-ωPBE-D3(BJ)": -14.4, "CCSD(T)": -30.2, "ωB97M-V in C-PCM": -21.8}, "energy_without_thermal_terms_by_ωB97M-V_kJ_per_mol": -84.8, "centre": "Si2", "centre's_charge": 2.0, "centre's_neighbours": [{"atoms": "Si2–O5", "group": "OH(Si), which leaves", "length_ang": 3.826, "bond_order": 0, "charge": -0.94, "hydrogen_bonds_accepted": 0}, {"atoms": "Si2–O1", "group": "OH", "length_ang": 1.667, "bond_order": 0.71, "charge": -0.93, "hydrogen_bonds_accepted": 0}, {"atoms": "Si2–O3", "group": "OH", "length_ang": 1.68, "bond_order": 0.67, "charge": -0.88, "hydrogen_bonds_accepted": 1}, {"atoms": "Si2–F4", "group": "F", "length_ang": 1.645, "bond_order": 0.58, "charge": -0.61, "hydrogen_bonds_accepted": 0}, {"atoms": "Si2–F7", "group": "F", "length_ang": 1.692, "bond_order": 0.5, "charge": -0.65, "hydrogen_bonds_accepted": 0}, {"atoms": "Si2–F8", "group": "F", "length_ang": 1.719, "bond_order": 0.5, "charge": -0.66, "hydrogen_bonds_accepted": 0}]}], "barrier": {"at_25_C_kJ_per_mol": {"ωB97M-V": 34.0, "PBE0-D3(BJ)": 41.0, "r²SCAN-D4": 34.7, "LC-ωPBE-D3(BJ)": 38.7, "CCSD(T)": 36.7, "ωB97M-V in C-PCM": 36.6}, "range_over_the_methods_kJ_per_mol": 7.0, "that_range_as_percent_of_ωB97M-V's_barrier": 21, "by_ωB97M-V_it_runs": "from the reactants' complex to saddle 2", "its_parts_by_ωB97M-V_kJ_per_mol": {"energy_in_a_vacuum": 33.3, "the_continuum": -11.0, "zero_point_energy": 5.0, "thermal_enthalpy": -3.5, "minus_T_times_entropy": 10.1}, "the_same_rise_by_the_structures'_B3LYP-D4_kJ_per_mol": 52.9}, "rates": [{"celsius": 25, "barrier_by_ωB97M-V_kJ_per_mol": 34.0, "log10_of_the_rate_per_second_with_1_mol_per_L_of_etchant": {"ωB97M-V": 6.8, "PBE0-D3(BJ)": 5.6, "r²SCAN-D4": 6.7, "LC-ωPBE-D3(BJ)": 6.0, "CCSD(T)": 6.4, "ωB97M-V in C-PCM": 6.4}, "log10_of_the_dilute_rate_constant_from_the_separate_reactants_by_ωB97M-V_L_per_mol_s": 8.7}, {"celsius": 80, "barrier_by_ωB97M-V_kJ_per_mol": 35.2, "log10_of_the_rate_per_second_with_1_mol_per_L_of_etchant": {"ωB97M-V": 7.7, "PBE0-D3(BJ)": 6.6, "r²SCAN-D4": 7.6, "LC-ωPBE-D3(BJ)": 6.7, "CCSD(T)": 7.3, "ωB97M-V in C-PCM": 7.3}}], "net_reaction": {"about": "That bond's reaction with the neutral reagent, between separate molecules in the continuum with no explicit water, each at 1 mol/L but for water, which is pure. Against eight measured equilibria, ωB97M-V's net reactions are 28 kJ/mol (109%) too favourable for the four in which HF replaces a borate's OH, and 6 (47%) off on average for the rest. Against the NBS tables (Wagman et al., J. Phys. Chem. Ref. Data 11, Suppl. 2, 1982), ωB97M-V in SMD hydrates a lone HF 14 kJ/mol (43%) too weakly, and a water 4 kJ/mol (16%) too strongly, which by itself makes the side with HF too high.", "smiles": "F + O[Si](O)(F)O[SiH3] >> O[SiH3] + O[Si](O)(F)F", "free_energy_at_25_C_kJ_per_mol": {"ωB97M-V": -25.3, "PBE0-D3(BJ)": -23.9, "r²SCAN-D4": -28.9, "LC-ωPBE-D3(BJ)": -22.0, "CCSD(T)": -24.2, "ωB97M-V in C-PCM": -21.9}, "energy_without_thermal_terms_by_ωB97M-V_kJ_per_mol": -19.7}, "starts_in_the_search": 13387, "series": ["Si–OSiH₃, with OH or F on the centre, in which what changes is the number of F groups on the centre", "Si(OH)₂F–OSiH₃ with each etchant"], "structures_ang": {"the separate cluster": ["O -0.941 -0.602 2.108", "Si -0.196 0.343 1.020", "O 1.367 0.497 1.417", "F -0.907 1.789 1.046", "O -0.298 -0.211 -0.478", "Si 0.208 -0.415 -2.037", "H -1.900 -0.738 2.070", "H 1.624 0.772 2.311", "H -0.472 0.583 -2.893", "H -0.159 -1.785 -2.459", "H 1.676 -0.231 -2.105"], "the reactants' complex": ["O -0.195 0.994 1.208", "Si 0.608 0.429 -0.078", "O -0.303 0.230 -1.401", "F 1.791 1.473 -0.431", "O 1.359 -0.944 0.295", "Si 1.315 -2.572 0.557", "F -2.228 1.985 -1.600", "F -2.104 2.662 0.577", "H -0.922 1.658 1.063", "H -1.046 0.870 -1.572", "H 0.384 -2.871 1.670", "H 2.684 -3.008 0.908", "H 0.861 -3.260 -0.675", "H -2.203 2.354 -0.520"], "saddle 1": ["O 0.257 1.767 1.231", "Si 0.760 1.120 -0.189", "O -0.025 1.503 -1.577", "F 2.079 2.054 -0.407", "O 1.446 -0.355 -0.121", "Si 1.017 -1.937 0.081", "F -1.152 -0.120 0.117", "F -3.376 0.586 0.317", "H -0.542 1.350 1.586", "H -0.868 1.037 -1.682", "H 0.140 -2.412 -1.013", "H 0.385 -2.170 1.399", "H 2.288 -2.702 0.028", "H -2.410 0.279 0.231"], "intermediate 1": ["O 1.416 -0.841 0.831", "Si 0.197 -0.844 -0.354", "O 0.480 -1.397 -1.907", "F -0.235 -2.425 0.111", "O -1.311 -0.272 0.064", "Si -2.004 1.220 0.065", "F 0.730 0.740 -0.784", "F 2.910 0.935 1.608", "H 1.467 -1.646 1.367", "H 0.791 -0.704 -2.507", "H -3.394 1.050 0.555", "H -1.292 2.154 0.973", "H -2.051 1.806 -1.297", "H 2.297 0.225 1.275"], "saddle 2": ["O -0.427 -2.146 -0.355", "Si 0.629 -1.066 -0.957", "O 0.275 -0.058 -2.202", "F 1.867 -0.615 -0.009", "O -0.429 0.414 0.251", "Si 0.263 1.637 1.135", "F 1.512 -2.128 -1.850", "F -2.276 -0.884 0.969", "H -1.192 -1.815 0.187", "H -0.280 0.700 -1.964", "H 0.954 1.118 2.340", "H -0.805 2.574 1.563", "H 1.233 2.343 0.267", "H -1.324 -0.074 0.625"], "the products' complex": ["O -1.034 1.758 1.166", "Si -0.474 0.264 1.650", "O -0.659 -1.140 0.744", "F 0.343 0.160 3.073", "O 0.349 -1.342 -1.724", "Si 1.251 -0.086 -2.299", "F 0.981 0.549 0.835", "F -1.936 -0.068 2.492", "H -0.008 -1.279 -0.798", "H -1.477 -1.629 0.919", "H 1.441 -0.357 -3.746", "H 2.588 -0.006 -1.656", "H 0.560 1.218 -2.139", "H -1.926 1.957 1.483"]}, "run_times": ["search by a learned potential (OrbMol-v2) plus a model of solvation, 2 runs (11 to 14 atoms): 97 to 1,313 s each on 16 vCPUs (AMD EPYC).", "convergence of saddles, with the descents to their ends, by B3LYP-D4 in C-PCM water, in PySCF, 2 runs (14 atoms): 249 to 324 s each on 4 vCPUs (AMD EPYC, Intel Xeon).", "relaxation of the lowest candidates by B3LYP-D4 in C-PCM water, in PySCF, 9 runs (2 to 14 atoms): 12 to 321 s each on 4 vCPUs (AMD EPYC).", "vibrations by B3LYP-D4 in C-PCM water, in PySCF, 5 runs (14 atoms): 144 to 165 s each on 16 vCPUs (AMD EPYC, Intel Xeon).", "vibrations by B3LYP-D4 in C-PCM water, in PySCF, 5 runs (2 to 11 atoms): 6 to 245 s each on 4 vCPUs (AMD EPYC).", "search by a learned potential (OrbMol-v2) plus a model of solvation, 4 runs (2 to 7 atoms): 11 to 118 s each on 4 vCPUs (AMD EPYC).", "def2-TZVPD single points in PySCF, in four functionals in SMD water, and in ωB97M-V also in C-PCM and a vacuum, 10 runs (2 to 14 atoms): 11 to 364 s each on 4 vCPUs (AMD EPYC)."]}